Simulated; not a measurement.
{"formula": "BaMnSnF6", "space_group": "P3", "property": "band gap", "method": {"name": "HSE06, without phonons or spin–orbit coupling, but for the values that name the coupling", "program": "dft", "known_error": "We have no test on such salts of divalent manganese, and in our tests on ten ionic halides without moments, to which it gave 4 to 6 eV, HSE06 was 1.1 to 2.6 eV narrower than the measured band gap."}, "notes": ["Whether the gap is direct is judged in the zone of the magnetic cell, which is twice as large as the crystal's primitive cell and folds its bands.", "Excitations within a partly filled d shell can absorb light far below this gap.", "That is with the moments along c, and is only an estimate, since a magnet's band edges may be other states in the two methods.", "The remaining notes are on the crystal's structure and ground state.", "r²SCAN+U can choose the wrong magnetic order, or give one to a crystal that really has none."], "caution": "The crystal's structure or ground state is in some doubt; see the notes after the results.", "values": {"band_gap_eV": 5.34, "gap_type": "direct", "least_direct_gap_eV": 5.34, "band_gap_with_spin_orbit_eV": 5.31, "sizes_of_the_largest_moments_within_atomic_spheres_μB": {"Mn": 4.22}}, "structure": {"cell": {"a": 6.056, "c": 4.402}, "sites": [["Ba", "1a", 0, 0, 0], ["Mn", "1b", "1/3", "2/3", 0.3502], ["Sn", "1c", "2/3", "1/3", 0.4294], ["F", "3d", 0.0827, 0.7726, 0.5275], ["F", "3d", 0.4547, 0.0252, 0.0979]], "relaxed_in": "r²SCAN+U (U = 1.7 eV on Mn)", "starting_structure": "a calculated one from the Alexandria database"}, "ground_state": {"method": "r²SCAN+U", "program": "dft", "energy_above_hull_meV_per_atom": 53, "band_gap_eV": 4.42, "band_gap_with_spin_orbit_eV": 4.39, "magnetic_order": "antiferromagnetic", "kind_of_order_is_decided_in_this_method": false}, "notes_on_the_results": {"notes": ["The gap with spin–orbit coupling is HSE06's, less the 0.03 eV that the coupling takes from the gap in r²SCAN+U on this structure.", "The remaining notes are on the crystal's structure and ground state.", "The magnetic order is undecided, since the lowest states are too close to rank with confidence.", "The gap depends on the order: in r²SCAN+U and on the same k-points, another state, with a net moment of 5.0 μB per formula unit, has a gap that is 0.05 eV narrower."]}, "run_times": {"this_property": ["HSE06 single point with band energies (18 atoms, 3×3×3 k-mesh, bands at 7 k-points, spin-polarised): 66 s on 16 vCPUs (AMD EPYC)."]}}